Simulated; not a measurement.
{"formula": "Ca2Te2O7", "space_group": "Cm", "property": "phonon spectrum", "method": {"name": "harmonic phonons by finite displacements in r²SCAN", "program": "Our DFT code for the forces and phonopy 4.13 for the interpolation, with our own scripts for the force constants and sums", "known_error": "In our tests of r²SCAN, 11 of 136 crystals with a measured structure had an imaginary mode, and in 7 crystals whose lowest mode was at 20i to 73i cm⁻¹, VASP's lay within 9 cm⁻¹ of it."}, "notes": ["The LO–TO splitting is from Born charges and ε∞ found by perturbation theory in our DFT code with r²SCAN.", "The optical frequencies at Γ are without the shift of the longitudinal modes.", "The zone's boundary is listed only where a wave doubles the cell.", "A negative frequency is an imaginary one.", "Wavevectors q are in the reciprocal axes of the conventional cell.", "The values leave out spin–orbit coupling.", "The remaining notes are on the crystal's structure and ground state.", "The gap in r²SCAN is typically 20 to 30% too narrow, by our tests."], "caution": "Some of these results are doubtful; see the notes after them.", "values": {"has_imaginary_modes": true, "most_imaginary_frequency_cm-1": -23, "most_imaginary_at": "q = (1/4, 0, −1/4)", "highest_frequency_cm-1": 822, "optical_frequencies_at_gamma_cm-1": [82, 99, 114, 132, 160, 179, 184, 202, 209, 231, 237, 260, 265, 278, 322, 330, 345, 359, 372, 387, 424, 447, 475, 550, 616, 709, 746, 750, 770, 775], "highest_longitudinal_frequency_at_gamma_cm-1": 821, "frequencies_at_zone_boundary_cm-1": {"q = (0, 0, 1/2)": [18, 65, 80, 114, 121, 123, 142, 150, 174, 186, 203, 214, 239, 246, 255, 275, 286, 291, 316, 371, 372, 391, 394, 427, 457, 478, 553, 620, 715, 738, 754, 771, 821], "q = (1/2, 1/2, 0)": [33, 69, 90, 97, 130, 133, 147, 163, 176, 182, 208, 221, 237, 242, 248, 262, 289, 314, 341, 356, 368, 378, 417, 438, 454, 472, 561, 638, 740, 749, 762, 776, 783], "q = (1/2, 1/2, 1/2)": [53, 84, 97, 115, 124, 135, 142, 159, 175, 186, 195, 204, 233, 247, 256, 260, 298, 318, 345, 359, 379, 388, 395, 424, 436, 473, 560, 630, 717, 732, 762, 781, 799], "q = (1, 0, 0)": [57, 60, 95, 108, 111, 117, 147, 151, 165, 188, 193, 233, 235, 240, 252, 285, 301, 319, 326, 352, 357, 384, 401, 421, 431, 481, 557, 644, 709, 753, 778, 780, 781], "q = (1, 0, 1/2)": [63, 64, 78, 97, 116, 120, 136, 142, 158, 192, 199, 223, 225, 238, 250, 270, 289, 337, 338, 359, 368, 391, 391, 404, 444, 486, 559, 630, 722, 743, 759, 780, 787]}, "dispersion_cm-1": {"(ζ, 0, 0)": {"ζ = 0": [0, 0, 0, 99, 114, 120, 132, 166, 179, 187, 202, 219, 231, 244, 260, 276, 288, 322, 343, 359, 372, 382, 423, 447, 454, 486, 593, 672, 709, 746, 757, 775, 781], "ζ = 1/2*": [46, 65, 88, 109, 119, 132, 143, 146, 187, 195, 210, 219, 229, 241, 254, 269, 286, 315, 344, 355, 372, 377, 419, 439, 444, 477, 568, 668, 709, 757, 762, 775, 780], "ζ = 1": [57, 60, 95, 108, 111, 117, 147, 151, 165, 188, 193, 233, 235, 240, 252, 285, 301, 319, 326, 352, 357, 384, 401, 421, 431, 481, 557, 644, 709, 753, 778, 780, 781]}, "(0, ζ, 0)": {"ζ = 0": [0, 0, 0, 82, 105, 114, 151, 160, 184, 187, 209, 223, 231, 237, 261, 265, 278, 325, 330, 345, 364, 387, 398, 424, 464, 475, 550, 616, 741, 750, 770, 775, 800], "ζ = 1/3*": [-26, 29, 45, 88, 113, 123, 145, 161, 175, 191, 206, 210, 233, 240, 260, 271, 290, 315, 335, 345, 362, 388, 395, 425, 455, 478, 551, 620, 736, 750, 771, 776, 798], "ζ = 1/2*": [-21, 42, 65, 95, 110, 139, 141, 166, 167, 178, 203, 210, 237, 243, 258, 274, 299, 312, 334, 344, 362, 388, 394, 424, 448, 480, 553, 626, 730, 750, 772, 776, 796], "ζ = 1": [57, 60, 95, 108, 111, 117, 147, 151, 165, 188, 193, 233, 235, 240, 252, 285, 301, 319, 326, 352, 357, 384, 401, 421, 431, 481, 557, 644, 709, 753, 778, 780, 781]}, "(0, 0, ζ)": {"ζ = 0": [0, 0, 0, 88, 99, 114, 132, 160, 179, 185, 202, 223, 231, 243, 260, 270, 322, 324, 341, 346, 359, 372, 388, 447, 456, 476, 551, 623, 709, 746, 756, 771, 821], "ζ = 1/4*": [18, 47, 69, 86, 115, 123, 133, 150, 177, 184, 210, 213, 234, 245, 264, 266, 307, 308, 323, 364, 367, 378, 391, 439, 456, 477, 552, 621, 711, 742, 755, 771, 821], "ζ = 1/2": [18, 65, 80, 114, 121, 123, 142, 150, 174, 186, 203, 214, 239, 246, 255, 275, 286, 291, 316, 371, 372, 391, 394, 427, 457, 478, 553, 620, 715, 738, 754, 771, 821]}}, "density_of_states": {"bin_width_cm-1": 50, "percent_of_modes": [2, 8, 11, 10, 11, 9, 7, 10, 6, 4, 0, 3, 3, 0, 5, 9, 1], "percent_imaginary": 0.2}, "mean_frequency_cm-1": null, "zero_point_energy_meV_per_atom": null, "vibrational_entropy_J_per_K_mol_atoms": null, "isochoric_heat_capacity_J_per_K_mol_atoms": null}, "structure": {"cell": {"a": 7.392, "b": 8.437, "c": 5.11, "beta": 90.26}, "sites": [["Ca", "4b", 0, 0.2255, 0], ["Te", "2a", 0.2151, 0, 0.5255], ["Te", "2a", 0.7038, 0, 0.4677], ["O", "2a", 0.0991, 0, 0.2062], ["O", "2a", 0.4375, 0, 0.3232], ["O", "2a", 0.9701, 0, 0.6762], ["O", "4b", 0.2436, 0.3367, 0.2315], ["O", "4b", 0.2705, 0.1761, 0.7262]], "relaxed_in": "r²SCAN", "starting_structure": "a calculated one from the Alexandria database"}, "ground_state": {"method": "r²SCAN", "program": "our DFT code", "energy_above_hull_meV_per_atom": 64, "magnetic_order": "none"}, "notes_on_the_results": {"notes": ["The force constants are from frozen waves at 6 distinct wavevectors, on a superlattice that is at least 10 Å across. One more wave was calculated, where the interpolation was imaginary. One further wave was calculated apart, and the interpolation doesn't use it.", "There are imaginary modes at 1 of the 8 wavevectors that were calculated. The lowest calculated mode is 23i cm⁻¹ at q = (1/4, 0, −1/4). It has 44% of its kinetic energy on Te, 32% on O and 25% on Ca, and moves the atoms mostly along b. O moves furthest. So the crystal would probably distort at 0 K, unless zero-point motion prevents it. Heat can make such a structure stable, which harmonic phonons can't show.", "The sums over the modes don't count as values, since they need every mode to be real. With every imaginary mode, which is 0.2% of all, taken as a real one of the same size, the sums over the zone give a mean frequency of 346 cm⁻¹, a zero-point energy of 64.3 meV per atom, and at 298 K an entropy of 21.7 and a heat capacity of 19.3 J/(K·mol of atoms). The lowest gap in the spectrum runs from 492 to 550 cm⁻¹.", "The dispersion's lines are in the reciprocal axes of the conventional cell, and run from Γ up to the wave that doubles the primitive cell. A point with * is interpolated, which is least sure for the lowest branches, and can make a real mode imaginary. At ζ = 0 the longitudinal modes have their shift for that direction. A mode with * that lies below the lowest calculated one may be the interpolation's own error. Here the interpolation may well make the lowest modes too soft.", "The remaining notes are on the crystal's structure and ground state.", "The crystal's relaxation moved far from the starting structure."]}, "run_times": {"this_property": ["Our DFT code, r²SCAN single point, 41 runs (11 atoms): from 17 s (128 k-points) to 26 s (96 k-points) on 4 vCPUs (AMD EPYC), summing to 13 min.", "Our DFT code, r²SCAN single point, 159 runs: from 7 s (22 atoms, 64 k-points) to 76 s (55 atoms, 27 k-points) on 16 vCPUs, summing to 46 min.", "Our DFT code, r²SCAN DFPT permittivity and Born charges with their ground state (11 atoms, 54 k-points, further k-points of its own for the field's response): 14 s on 16 vCPUs (AMD EPYC).", "phonopy, phonon spectrum and thermal properties from given force constants (11 atoms): 4 s on 4 vCPUs (AMD EPYC).", "phonopy, phonon density of states from given force constants (11 atoms): 2 s on 4 vCPUs (AMD EPYC).", "phonopy, phonon dispersion from given force constants (11 atoms): 2 s on 4 vCPUs (AMD EPYC).", "Together these used 13 vCPU-hours."]}}